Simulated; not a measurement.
{"material": "amorphous HfO₂ on monolayer WSe₂", "family": "amorphous insulators on monolayer channels", "design": {"channel": "WSe2", "host": "Hf", "guest": "Hf", "share": 0.4, "nitrogen": 0}, "what": "one periodic stack of amorphous HfO₂ and monolayer WSe₂, with two interfaces", "formula": "Hf39W12H8O82Se24", "method": "A stack is periodic, with one perfect trigonal prismatic sheet of 12 formula units between the two faces of a film of the insulator. The film was melted and quenched alone by the learned potential PET-MAD, with every mass set to 25 u, and four hydrogens on each face, which extra anions balance (two H₂O in an oxide). Restraints kept it within 21 Å, the anions apart, and each hydrogen on an anion near its face. That potential, with D3's dispersion, laid the sheet on the film and set the stack's height. Then r²SCAN+rVV10 relaxed its atoms for up to about eight steps at Γ, and r²SCAN at one other k-point lined up the sheet and the film's middle by the potentials at their atoms. The insulator's edges are medians over 6 cells of the glass alone, which PET-MAD quenched and r²SCAN relaxed. They are from PBE0 with 1/ε∞ of exact exchange, in one snapshot of PET-MAD's zero-point and 300 K vibrations. The sheet is cut from the 2H crystal, as r²SCAN+rVV10 relaxes that. Its edges are the free sheet's in HSE06, each moved as spin–orbit coupling moves r²SCAN's. The code is our DFT code, but for the crystal, the spin–orbit shifts and the glass's ε∞, which are VASP's.", "check_against_measurements": {"summary": "This method failed its check, against 20 barriers for holes by photoemission on MoS₂ and WS₂ of one or more layers. A change of insulator was 1.31 eV off (root mean square), where 0.5 was allowed and predicting no change gives 1.28. The values were 1.0 eV off, and the worst, one each of TiO₂ and ZnO, 2.5 eV. Three changes of channel on silica were 0.95 eV off, against 0.57. Six conduction edges by internal photoemission were from 0.4 eV too low to 1.4 eV too high. These figures are from before hydrogen was tethered to the anions in the melt. The channel's gap, which the barrier for electrons subtracts, is unchecked, as are the density, the permittivity and the bonds.", "properties": {}}, "caveats": ["The barriers rest on the dipoles of the film's faces, which the potential and the assumed amount of hydrogen set, and the standard errors leave that out. The potential feels no long-range field, and nothing keeps a film unpolarised. So a stack's barriers are for the film's middle, between faces whose own can differ by 2 eV. An insulator that is grown on a sheet may meet it quite differently, and its screening of the sheet's gap isn't included.", "A stack has a gap if r²SCAN gives it over 0.3 eV at its one k-point. The others are averaged in, and the mean is unsound if they are the majority.", "By our own rule, a cell is partly crystallised if its cations' strongest Bragg peak is over half a perfect crystal's. Glassy ones have 0.15 to 0.4 of it, and some lie between.", "The hybrid's gaps of these glasses can miss those of real films by about 2 eV either way. Silica's is 9.9 eV against a measured 8.9 (Afanas'ev and Stesmans, 2000).", "The quick quench leaves defects in some films, such as molecules of water, or silicon with under four anions."], "this_stack": {"electron_barrier_ev": 1.092, "hole_barrier_ev": 3.378, "r2scan_gap_at_one_k_point_ev": 2.261}, "mean_of_all_stacks": {"electron_barrier_ev": 1.555, "hole_barrier_ev": 2.914, "percent_with_a_gap": 100.0}, "partly_crystallised": false, "strongest_bragg_peak_of_the_cations": 0.227, "closest_pair_across_without_hydrogen": {"atoms": "Se–O", "angstrom": 2.95}, "hydrogens_on_no_anion": 0, "quench_ps": 14.1, "structure_from_learned_potential": {"lattice_angstrom": [[11.424, 0.0, 0.0], [-5.712, 9.894, 0.0], [0.0, 0.0, 25.019]], "sites_fractional": [["W", 0.1618, 0.6624, 0.0545], ["Se", 0.83, 0.3303, 0.9879], ["Se", 0.8285, 0.3283, 0.1207], ["W", 0.3269, 0.9946, 0.0551], ["Se", 0.9952, 0.6624, 0.988], ["Se", 0.9958, 0.6627, 0.1213], ["W", 0.1616, 0.162, 0.0547], ["Se", 0.8288, 0.8272, 0.9876], ["Se", 0.828, 0.8293, 0.1208], ["W", 0.3283, 0.4954, 0.0543], ["Se", 0.9967, 0.1633, 0.9875], ["Se", 0.994, 0.1615, 0.1207], ["W", 0.4938, 0.8271, 0.0532], ["Se", 0.1623, 0.4961, 0.9877], ["Se", 0.162, 0.4958, 0.121], ["W", 0.495, 0.329, 0.0548], ["Se", 0.1616, 0.9955, 0.9882], ["Se", 0.161, 0.9955, 0.1217], ["W", 0.6619, 0.6616, 0.0543], ["Se", 0.3287, 0.3285, 0.9881], ["Se", 0.3282, 0.3292, 0.1212], ["W", 0.8301, 0.9953, 0.0533], ["Se", 0.4954, 0.6605, 0.9872], ["Se", 0.4952, 0.6628, 0.1204], ["W", 0.6622, 0.1639, 0.0535], ["Se", 0.3274, 0.8291, 0.9877], ["Se", 0.3294, 0.8285, 0.1209], ["W", 0.8295, 0.496, 0.0547], ["Se", 0.4925, 0.1612, 0.9888], ["Se", 0.4958, 0.1621, 0.1209], ["W", 0.9953, 0.8291, 0.0548], ["Se", 0.6626, 0.4944, 0.9885], ["Se", 0.6624, 0.4959, 0.1213], ["W", 0.996, 0.3293, 0.0543], ["Se", 0.6619, 0.996, 0.987], ["Se", 0.6622, 0.9959, 0.1175], ["O", 0.1496, 0.2542, 0.7255], ["Hf", 0.1371, 0.8282, 0.7422], ["Hf", 0.3794, 0.7257, 0.3956], ["O", 0.0305, 0.1542, 0.6361], ["O", 0.7698, 0.5723, 0.6592], ["O", 0.6659, 0.514, 0.4306], ["O", 0.6458, 0.0219, 0.6512], ["O", 0.4738, 0.5416, 0.5131], ["O", 0.5882, 0.4641, 0.7629], ["O", 0.3379, 0.9253, 0.7789], ["Hf", 0.4878, 0.4942, 0.4354], ["O", 0.7833, 0.8195, 0.6086], ["Hf", 0.662, 0.6734, 0.5537], ["O", 0.9752, 0.5363, 0.4133], ["O", 0.7035, 0.5252, 0.5388], ["Hf", 0.6934, 0.1639, 0.5924], ["Hf", 0.3441, 0.0067, 0.6299], ["O", 0.1686, 0.9657, 0.4519], ["O", 0.0631, 0.4381, 0.8391], ["Hf", 0.814, 0.5079, 0.4706], ["Hf", 0.6713, 0.3928, 0.8284], ["Hf", 0.4476, 0.4716, 0.8141], ["O", 0.2071, 0.6875, 0.3637], ["O", 0.7064, 0.307, 0.5295], ["Hf", 0.5228, 0.0656, 0.3836], ["O", 0.431, 0.284, 0.4786], ["O", 0.5199, 0.6996, 0.5934], ["Hf", 0.2873, 0.1586, 0.4207], ["O", 0.3635, 0.2497, 0.8092], ["Hf", 0.7549, 0.1801, 0.4776], ["Hf", 0.9845, 0.2568, 0.6922], ["Hf", 0.4134, 0.7881, 0.7721], ["O", 0.2107, 0.0694, 0.6277], ["O", 0.7555, 0.8681, 0.3429], ["O", 0.2282, 0.8274, 0.6699], ["O", 0.6277, 0.9362, 0.2399], ["Hf", 0.1178, 0.7053, 0.5637], ["O", 0.7007, 0.1701, 0.3351], ["O", 0.0211, 0.3362, 0.3452], ["Hf", 0.0597, 0.2319, 0.5287], ["O", 0.9855, 0.9226, 0.2602], ["O", 0.9751, 0.5385, 0.523], ["Hf", 0.3901, 0.1217, 0.7601], ["Hf", 0.7054, 0.9978, 0.3087], ["O", 0.2669, 0.6562, 0.5929], ["Hf", 0.8713, 0.4751, 0.6775], ["O", 0.078, 0.7434, 0.8202], ["Hf", 0.2127, 0.619, 0.672], ["Hf", 0.9815, 0.8951, 0.4845], ["O", 0.5308, 0.6646, 0.3959], ["O", 0.523, 0.8935, 0.3515], ["O", 0.9098, 0.1001, 0.2992], ["O", 0.3902, 0.2627, 0.6989], ["O", 0.4696, 0.0745, 0.6946], ["O", 0.0271, 0.8238, 0.5659], ["O", 0.0014, 0.865, 0.687], ["O", 0.0364, 0.5911, 0.6313], ["Hf", 0.7939, 0.9583, 0.7792], ["Hf", 0.6978, 0.8519, 0.4228], ["O", 0.239, 0.3637, 0.8347], ["O", 0.4254, 0.7515, 0.6947], ["Hf", 0.332, 0.5195, 0.5743], ["Hf", 0.1241, 0.774, 0.4069], ["O", 0.9682, 0.0757, 0.8178], ["Hf", 0.5381, 0.3292, 0.5451], ["O", 0.6152, 0.0193, 0.5366], ["Hf", 0.6125, 0.8198, 0.6574], ["O", 0.9491, 0.6438, 0.7324], ["O", 0.864, 0.197, 0.5465], ["Hf", 0.1565, 0.1778, 0.795], ["Hf", 0.2482, 0.2625, 0.6491], ["Hf", 0.9961, 0.536, 0.7929], ["O", 0.1781, 0.0222, 0.7629], ["O", 0.5016, 0.1613, 0.5878], ["O", 0.9853, 0.2988, 0.455], ["O", 0.2519, 0.5141, 0.4232], ["O", 0.6072, 0.9354, 0.7796], ["O", 0.7582, 0.3236, 0.4272], ["O", 0.8547, 0.479, 0.3036], ["O", 0.8583, 0.5187, 0.8445], ["O", 0.4322, 0.6395, 0.8051], ["O", 0.1998, 0.6736, 0.7538], ["O", 0.7494, 0.7898, 0.4929], ["Hf", 0.5722, 0.4433, 0.6816], ["Hf", 0.8675, 0.3663, 0.3575], ["O", 0.6471, 0.2681, 0.8872], ["O", 0.5395, 0.1012, 0.4611], ["O", 0.4971, 0.8039, 0.4649], ["O", 0.0441, 0.8345, 0.3542], ["O", 0.8369, 0.1487, 0.7414], ["O", 0.5829, 0.2018, 0.7844], ["Hf", 0.8123, 0.7326, 0.7137], ["O", 0.9944, 0.0301, 0.5412], ["O", 0.1597, 0.4451, 0.5311], ["O", 0.9493, 0.714, 0.4604], ["O", 0.6085, 0.6484, 0.69], ["O", 0.1299, 0.1351, 0.3648], ["O", 0.2394, 0.3016, 0.5706], ["Hf", 0.0992, 0.513, 0.4686], ["O", 0.3088, 0.8985, 0.5622], ["O", 0.8465, 0.2832, 0.6492], ["O", 0.6615, 0.3222, 0.671], ["Hf", 0.1394, 0.3085, 0.3969], ["O", 0.3513, 0.8938, 0.4185], ["O", 0.2125, 0.716, 0.4862], ["O", 0.7259, 0.039, 0.4241], ["O", 0.3413, 0.3528, 0.3905], ["Hf", 0.9906, 0.9473, 0.6158], ["O", 0.1522, 0.2114, 0.4643], ["O", 0.8167, 0.3831, 0.7536], ["O", 0.9079, 0.9403, 0.4217], ["O", 0.049, 0.452, 0.7106], ["O", 0.4015, 0.132, 0.3685], ["O", 0.4775, 0.4126, 0.6088], ["O", 0.8, 0.7873, 0.7873], ["O", 0.7911, 0.9077, 0.7021], ["O", 0.5708, 0.4772, 0.866], ["Hf", 0.4291, 0.9162, 0.4978], ["Hf", 0.9716, 0.957, 0.3366], ["Hf", 0.6743, 0.1777, 0.7196], ["O", 0.2616, 0.4604, 0.652], ["H", 0.9018, 0.5746, 0.2975], ["H", 0.9635, 0.1972, 0.3073], ["H", 0.9699, 0.9697, 0.2318], ["H", 0.6492, 0.9549, 0.2025], ["H", 0.0023, 0.7425, 0.8379], ["H", 0.1802, 0.4058, 0.8373], ["H", 0.0113, 0.392, 0.8704], ["H", 0.5861, 0.1727, 0.8838]]}, "structure_after_r2scan": {"lattice_angstrom": [[11.424, 0.0, 0.0], [-5.712, 9.894, 0.0], [0.0, 0.0, 25.019]], "sites_fractional": [["W", 0.2006, 0.6209, 0.0386], ["Se", 0.8683, 0.2879, 0.9717], ["Se", 0.8673, 0.287, 0.1053], ["W", 0.3664, 0.9528, 0.039], ["Se", 0.034, 0.6204, 0.9716], ["Se", 0.034, 0.621, 0.1053], ["W", 0.2009, 0.1207, 0.0385], ["Se", 0.8672, 0.7867, 0.971], ["Se", 0.8674, 0.7876, 0.1051], ["W", 0.3675, 0.4539, 0.0383], ["Se", 0.0351, 0.1213, 0.9714], ["Se", 0.0339, 0.1201, 0.1051], ["W", 0.533, 0.7869, 0.0383], ["Se", 0.2007, 0.4545, 0.9719], ["Se", 0.2008, 0.4539, 0.1052], ["W", 0.534, 0.2873, 0.0385], ["Se", 0.2007, 0.9538, 0.9717], ["Se", 0.1997, 0.9535, 0.1054], ["W", 0.7007, 0.6212, 0.0384], ["Se", 0.3675, 0.287, 0.9716], ["Se", 0.3674, 0.2874, 0.1053], ["W", 0.8682, 0.9538, 0.0379], ["Se", 0.5338, 0.6212, 0.9717], ["Se", 0.5338, 0.6207, 0.1051], ["W", 0.7008, 0.1212, 0.0382], ["Se", 0.3666, 0.7872, 0.9715], ["Se", 0.3672, 0.7868, 0.1056], ["W", 0.8678, 0.454, 0.0386], ["Se", 0.5316, 0.1187, 0.9726], ["Se", 0.5341, 0.1205, 0.1054], ["W", 0.0335, 0.787, 0.0383], ["Se", 0.7015, 0.4545, 0.9726], ["Se", 0.7008, 0.4543, 0.1053], ["W", 0.0341, 0.2871, 0.0386], ["Se", 0.7005, 0.9539, 0.9714], ["Se", 0.7011, 0.954, 0.1043], ["O", 0.1286, 0.2642, 0.7343], ["Hf", 0.1228, 0.8402, 0.7456], ["Hf", 0.3735, 0.7409, 0.3982], ["O", 0.0085, 0.1582, 0.6458], ["O", 0.7568, 0.5872, 0.6646], ["O", 0.6577, 0.5287, 0.4349], ["O", 0.6264, 0.0338, 0.6559], ["O", 0.4642, 0.5574, 0.5168], ["O", 0.5773, 0.4755, 0.7663], ["O", 0.3239, 0.9359, 0.7804], ["Hf", 0.4788, 0.5081, 0.4398], ["O", 0.7702, 0.8314, 0.6153], ["Hf", 0.6511, 0.6841, 0.56], ["O", 0.9707, 0.5526, 0.4175], ["O", 0.6979, 0.5403, 0.5422], ["Hf", 0.6819, 0.1776, 0.5957], ["Hf", 0.3279, 0.0182, 0.6324], ["O", 0.163, 0.9809, 0.4584], ["O", 0.0404, 0.4364, 0.8411], ["Hf", 0.8068, 0.524, 0.4751], ["Hf", 0.6698, 0.4047, 0.8291], ["Hf", 0.4353, 0.4734, 0.82], ["O", 0.2005, 0.7014, 0.3675], ["O", 0.6962, 0.3189, 0.5345], ["Hf", 0.5126, 0.0788, 0.3861], ["O", 0.4221, 0.2987, 0.4831], ["O", 0.5083, 0.7137, 0.5981], ["Hf", 0.2788, 0.1717, 0.4251], ["O", 0.3471, 0.2587, 0.8123], ["Hf", 0.7473, 0.194, 0.4816], ["Hf", 0.9601, 0.2607, 0.7016], ["Hf", 0.3947, 0.7903, 0.7796], ["O", 0.1948, 0.0803, 0.6336], ["O", 0.7461, 0.883, 0.3479], ["O", 0.2124, 0.8393, 0.6727], ["O", 0.6436, 0.9747, 0.2394], ["Hf", 0.1089, 0.7161, 0.5688], ["O", 0.6947, 0.1835, 0.3409], ["O", 0.0144, 0.3539, 0.3507], ["Hf", 0.0502, 0.2458, 0.5328], ["O", 0.9649, 0.9254, 0.2667], ["O", 0.9684, 0.5505, 0.5274], ["Hf", 0.3727, 0.1306, 0.7639], ["Hf", 0.6995, 0.0131, 0.3118], ["O", 0.2554, 0.6654, 0.5983], ["Hf", 0.8578, 0.4889, 0.6816], ["O", 0.074, 0.7573, 0.8241], ["Hf", 0.1996, 0.6254, 0.6771], ["Hf", 0.9758, 0.9089, 0.4901], ["O", 0.5239, 0.6787, 0.4003], ["O", 0.5145, 0.9083, 0.3533], ["O", 0.9049, 0.1159, 0.3081], ["O", 0.3746, 0.2809, 0.7021], ["O", 0.4506, 0.0906, 0.6968], ["O", 0.0161, 0.8347, 0.5713], ["O", 0.9837, 0.8777, 0.6931], ["O", 0.0244, 0.5999, 0.6361], ["Hf", 0.7718, 0.9638, 0.7881], ["Hf", 0.6906, 0.8638, 0.4283], ["O", 0.2252, 0.3694, 0.8429], ["O", 0.4124, 0.7632, 0.7015], ["Hf", 0.3243, 0.5298, 0.5799], ["Hf", 0.1168, 0.7869, 0.4113], ["O", 0.949, 0.0851, 0.8236], ["Hf", 0.5296, 0.3442, 0.5492], ["O", 0.6037, 0.0331, 0.5407], ["Hf", 0.5959, 0.831, 0.6629], ["O", 0.9379, 0.6559, 0.7361], ["O", 0.8542, 0.2103, 0.5516], ["Hf", 0.138, 0.1852, 0.8028], ["Hf", 0.2216, 0.2691, 0.6577], ["Hf", 0.9872, 0.5488, 0.7967], ["O", 0.1611, 0.0329, 0.7673], ["O", 0.4861, 0.1749, 0.5908], ["O", 0.9775, 0.3124, 0.4604], ["O", 0.2456, 0.5282, 0.4271], ["O", 0.5847, 0.9323, 0.794], ["O", 0.7553, 0.3413, 0.4327], ["O", 0.8411, 0.4905, 0.3087], ["O", 0.8516, 0.5425, 0.8459], ["O", 0.4119, 0.6374, 0.8083], ["O", 0.185, 0.6824, 0.7574], ["O", 0.7405, 0.8027, 0.4995], ["Hf", 0.5569, 0.4581, 0.6846], ["Hf", 0.8606, 0.3829, 0.3619], ["O", 0.6841, 0.2764, 0.8785], ["O", 0.5333, 0.1148, 0.4635], ["O", 0.49, 0.82, 0.468], ["O", 0.0423, 0.8546, 0.3601], ["O", 0.8072, 0.1528, 0.7483], ["O", 0.5654, 0.2124, 0.7859], ["Hf", 0.795, 0.7442, 0.72], ["O", 0.9854, 0.0443, 0.5467], ["O", 0.156, 0.4586, 0.5346], ["O", 0.9425, 0.7283, 0.4654], ["O", 0.5915, 0.6588, 0.6947], ["O", 0.1221, 0.1485, 0.3705], ["O", 0.2238, 0.3107, 0.5791], ["Hf", 0.0928, 0.5267, 0.4726], ["O", 0.2982, 0.9096, 0.5657], ["O", 0.8295, 0.2912, 0.6559], ["O", 0.6474, 0.337, 0.6723], ["Hf", 0.1323, 0.3222, 0.4013], ["O", 0.3425, 0.9074, 0.4219], ["O", 0.2053, 0.7294, 0.4905], ["O", 0.721, 0.0511, 0.4302], ["O", 0.3332, 0.366, 0.3949], ["Hf", 0.9772, 0.9573, 0.6208], ["O", 0.1446, 0.226, 0.4695], ["O", 0.8004, 0.3973, 0.7573], ["O", 0.9002, 0.95, 0.4267], ["O", 0.0321, 0.4593, 0.7158], ["O", 0.3931, 0.1471, 0.3724], ["O", 0.4795, 0.4446, 0.6091], ["O", 0.7834, 0.7954, 0.7939], ["O", 0.7678, 0.9159, 0.7104], ["O", 0.56, 0.4725, 0.87], ["Hf", 0.4193, 0.9296, 0.5009], ["Hf", 0.9618, 0.9703, 0.3423], ["Hf", 0.6551, 0.1907, 0.7207], ["O", 0.2529, 0.4732, 0.6588], ["H", 0.8725, 0.5786, 0.2939], ["H", 0.9595, 0.2139, 0.3131], ["H", 0.9455, 0.9597, 0.2351], ["H", 0.6556, 0.9625, 0.2022], ["H", 0.0015, 0.7562, 0.8445], ["H", 0.1675, 0.4121, 0.8453], ["H", 0.9814, 0.3842, 0.8701], ["H", 0.6324, 0.1812, 0.871]]}, "definitions": "The barrier for holes is the channel's valence edge less the insulator's, and that for electrons is the insulator's conduction edge less the channel's. By our own rule, the glass's valence edge passes over one filled level for every 20 anions, which in oxides usually puts it 0.2 to 0.7 eV under the highest, and with nitrogen can put it further. Its conduction edge passes over up to as many empty levels that are spread over fewer than ten atoms.", "run_times": ["r²SCAN and HSE06 on the channel in our DFT code, 2 runs (3 to 12 atoms): 24 to 45 s each on 16 vCPUs (AMD EPYC, Intel Xeon).", "melt, quench and vibrations of the glass with PET-MAD, 6 runs (99 atoms): 858 to 1,550 s each on 4 vCPUs (AMD EPYC, Intel Xeon).", "r²SCAN relaxation of the glass in our DFT code, 6 runs (99 atoms): 121 to 575 s each on 16 vCPUs (AMD EPYC, Intel Xeon).", "levels of the glass in our DFT code, once with HSE06 and twice with dielectric-dependent PBE0, 6 runs (99 atoms): 457 to 883 s each on 16 vCPUs (AMD EPYC, Intel Xeon).", "melt and quench of the film with PET-MAD, 16 runs (129 atoms): 1,407 to 2,046 s each on 4 vCPUs (AMD EPYC, Intel Xeon).", "relaxation of the sheet on the film with PET-MAD and D3, 16 runs (165 atoms): 352 to 694 s each on 4 vCPUs (AMD EPYC, Intel Xeon).", "r²SCAN+rVV10 relaxation of the stack in our DFT code, 16 runs (165 atoms): 98 to 439 s each on 16 vCPUs (AMD EPYC, Intel Xeon)."]}